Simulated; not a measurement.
{"formula": "Co7Pt6", "space_group": "R-3m", "property": "a calculation that gave no result", "of": {"calculation": "magnetocrystalline anisotropy", "settings": {"functional": "r2SCAN", "self-consistent": false}}, "method": {"name": "magnetocrystalline anisotropy, for the crystal as relaxed in r²SCAN", "program": "dft"}, "notes": ["The remaining notes are on the crystal's structure and ground state.", "r²SCAN puts the magnetic metals Cr, Fe and Co too low in energy beside many of their compounds, so one that has been made can seem unstable, most of all where that element is among its competing phases.", "r²SCAN can give a metal moments that are too large, or that the real one lacks, and can choose the wrong order."], "structure": {"cell": {"a": 4.753, "c": 26.028}, "sites": [["Co", "3a", 0, 0, 0], ["Co", "18h", 0.1659, 0.8341, 0.7431], ["Pt", "6c", 0, 0, 0.1644], ["Pt", "6c", 0, 0, 0.347], ["Pt", "6c", 0, 0, 0.4512]], "relaxed_in": "r²SCAN", "starting_structure": "a calculated one from the Alexandria database"}, "ground_state": {"method": "r²SCAN", "program": "dft", "energy_above_hull_meV_per_atom": 39, "magnetic_order": "ferromagnetic"}, "notes_on_the_results": {"notes": ["The anisotropy is not settled, since the finest k-mesh gives K = −0.65 MJ/m³, but only to within about 0.43. Spin–orbit coupling is added to the collinear state by second variation. In r²SCAN the spin moments within atomic spheres are Co1 2.15, Co2 2.14, Pt1 0.30, Pt2 0.34, Pt3 0.41 μB. The net spin moment gives μ₀M = 1.12 T. The magnetic atoms are taken to be those of Co1 and Co2. The finest k-mesh has 6,912 points, with 101 empty bands and a smearing of 0.1 eV."]}, "run_times": {"this_calculation": ["r²SCAN single point with force-theorem magnetic anisotropy, 3 runs (13 atoms, 256 k-points, spin-polarised): from 49 s to 5.7 min (6,912-point k-mesh for the non-self-consistent bands) on 16 vCPUs (AMD EPYC), summing to 8.4 min.", "pymatgen, Ewald sums of magnetic dipoles: 1 s on 4 vCPUs (AMD EPYC).", "Together these used 2.3 vCPU-hours."]}}